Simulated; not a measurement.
{"formula": "Ti3Zn2O", "space_group": "P4_132", "property": "magnetic ground state among collinear orders", "method": {"name": "r²SCAN", "program": "dft", "known_error": "On metals with no moment on V to Ni or in an f shell in our tests, it told rightly whether a magnet has a net moment or is an antiferromagnet in 4 of 7, gave moments to 7 of 18 that have no magnetic order, and made weak magnets' moments several times too large. Its competing phases and elements may have used one too. Put on one zero, their energies agreed within 0.13 meV per atom in nine of ten, but about one magnetic run in fifty ended in another state."}, "notes": ["The moments are spins alone, and a site's is that within a sphere whose radius is about 0.4 of its atom's shortest bond."], "caution": "Some of these results are doubtful; see the notes after them.", "structure": {"cell": {"a": 6.808}, "sites": [["Ti", "12d", 0.125, 0.2084, 0.4584], ["Zn", "8c", 0.0717, 0.0717, 0.0717], ["O", "4a", 0.375, 0.375, 0.375]], "relaxed_in": "r²SCAN", "starting_structure": "a calculated one from the Alexandria database"}, "values": {"magnetic_order": "ferromagnetic", "kind_of_order_is_decided_in_this_method": false, "net_moment_μB_per_formula_unit": 1.57, "magnetisation_T": 0.23, "site_moments_μB": {"Ti": 0.32}, "spin_polarisation_at_fermi_level_percent": -35, "list_of_orders": [{"order": "parallel spins", "energy_meV_per_magnetic_atom": 0}, {"order": "spins opposed in 5/8 of the Ti–Ti pairs at 2.78 Å, 5/8 at 4.17 Å and 19% at 4.75 Å (0.3 μB on only 5/6 of the Ti)", "energy_meV_per_magnetic_atom": 2.3}, {"order": "spins opposed in 3/4 of the Ti–Ti pairs at 2.78 Å, 3/4 at 4.17 Å and half at 4.75 Å (0.3 μB on only 5/6 of the Ti)", "energy_meV_per_magnetic_atom": 6.2}, {"order": "spins opposed in 4/5 of the Ti–Ti pairs at 2.78 Å, 4/5 at 4.17 Å and half at 4.75 Å (0.3 μB on only 2/3 of the Ti)", "energy_meV_per_magnetic_atom": 6.3}, {"order": "spins opposed in all of the Ti–Ti pairs at 2.78 Å and all at 4.17 Å (0.4 μB on only half of the Ti)", "energy_meV_per_magnetic_atom": 6.5}]}, "ground_state": {"method": "r²SCAN", "program": "dft", "energy_above_hull_meV_per_atom": 0}, "notes_on_the_results": {"notes": ["By their coarse meshes of k-points, the list's energies can be several meV off.", "The polarisation is averaged over about 0.1 eV, and is negative since it favours the minority spin.", "The magnetic order is undecided, since the lowest states are too close to rank with confidence. One of them has a net moment of 0.2 μB per formula unit, and the values are for another. The pairs that O bridges at over 140° are Ti–O–Ti at 4.17 Å (158°). DFT often gives a metal weak moments that the real one lacks, so this one's may not be real.", "This is the lowest state found from 26 collinear starts. The list's distances and energies, per Ti, are from rougher runs with fewer k-points, on the structure relaxed from parallel spins. With the two compared states relaxed and with the full k-points, the best other state lies 1.2 meV per Ti higher. The list leaves out further states, from +7.3 up."]}}